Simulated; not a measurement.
{"formula": "Mg4IrAg", "space_group": "C2/m", "property": "optical response and colour of a metal", "method": {"name": "r²SCAN", "program": "dft", "known_error": "In our tests on 21 metals, its reflectance near 633 nm missed the measured one by 4 percentage points in the median, but by 19 to 28 in copper, TiN and AuAl₂, and in an earlier test by 38 in VN."}, "notes": ["The spectrum is that of independent particles, without local fields or spin–orbit coupling. The free electrons' damping isn't calculated, but taken as 0.1 eV. The transitions between bands are smeared by 0.1 eV, and their lifetimes, which would smooth peaks and dips, are left out.", "A reflectance is a flat surface's at normal incidence, and the colour is that of its mirror reflection in daylight. They and ε are means over polarisations. The film is free-standing and has that mean ε, and the sunlight is AM1.5G. The sphere is far smaller than the wavelength, and a value for a range is a mean over photon energy. The dip is the lowest clear local minimum from 390 to 750 nm, and its place is only rough.", "The lowest plasmon is taken as the first energy at which ε₁ rises through zero with an ε₂ under 2, or under 5 if that zero is sharp. The strongest peak of energy loss can lie far higher. Over 8 eV ε₁ often grazes zero, so the plasmon can be many eV wide, and another zero could have counted. Its energy hasn't been tested against measurement."], "structure": {"cell": {"a": 10.549, "b": 3.195, "c": 6.767, "beta": 108.84}, "sites": [["Mg", "4i", 0.3493, 0, 0.6927], ["Mg", "4i", 0.3537, 0, 0.1594], ["Ir", "2a", 0, 0, 0], ["Ag", "2c", 0, 0, 0.5]], "relaxed_in": "r²SCAN", "starting_structure": "a calculated one from the Alexandria database"}, "values": {"unscreened_plasma_energy_of_free_electrons_eV": 5.64, "least_unscreened_plasma_energy_over_polarisations_eV": 4.95, "polarisation_of_plasmon_and_onset": "in the direction in which the crystal conducts best", "lowest_plasmon_eV": 10.73, "interband_onset_eV": null, "reflectance_percent": {"450 nm": 56, "550 nm": 54, "633 nm": 58, "650 nm": 59}, "permittivity_at_633_nm": {"ε1": -5.3, "ε2": 14}, "dip_in_reflectance": {"wavelength_nm": 520, "reflectance_percent": 54}, "interband_ε2": {"0.5 eV": 40, "0.75 eV": 38, "1 eV": 31, "1.25 eV": 24, "1.5 eV": 18, "2 eV": 13, "3 eV": 14, "5 eV": 3.6}, "plasmonic_quality_−ε1/ε2_at_633_nm": 0.38, "colour_CIELAB": {"L*": 79, "a*": 3, "b*": -1, "C*": 3}, "sunlight_absorbed_by_an_opaque_piece_percent": 35, "daylight_through_a_10_nm_film_percent": 30, "width_of_hyperbolic_range_eV": 0.0, "absorption_of_a_small_sphere_in_water_um2_per_um3": {"400 to 700 nm": 17, "700 to 1350 nm": 5.6}, "mean_interband_ε2_from_800_to_2500_nm": 30}, "ground_state": {"method": "r²SCAN", "program": "dft", "energy_above_hull_meV_per_atom": 52, "magnetic_order": "none"}, "notes_on_the_results": {"notes": ["The free electrons' plasma energy is 5.64 eV (6.2 nearly perpendicular to the ab plane, 5.6 at 7° from a and 5.0 along b). The plasmon is given for light polarised in the direction in which the crystal conducts best. With the transitions between bands, the lowest plasmon lies at 10.73 eV, where that polarisation's ε₁ rises through zero and ε₂, with the free electrons' part, is 1.3.", "For light polarised in the direction in which the crystal conducts best, the ε₂ of the transitions between bands is already over 1 at 0.3 eV, the lowest energy that is looked at, so no onset is given. A clear window, in which it stays under 1 just above the plasmon, is looked for only where the plasmon lies under 5 eV.", "At 633 nm, by axis, ε is −9.4 + 12i at 9° from c, −8.8 + 17i nearly perpendicular to the bc plane and 2.3 + 13i along b. Depending on the polarisation, the reflectance runs from 44 to 66%, a contrast of 22 points.", "The absorption of a small sphere of it in water has no strong, clear peak between 0.5 and 5 eV, but rises to 146 μm² per μm³ by 5 eV. The sphere's plasmon needs ε₁ near −3.5 and a small ε₂.", "From 1.67 eV to 2.69 eV, ε₁ is negative for one polarisation and positive for another. But to count as hyperbolic it has to be larger in size than ε₂ in both, and no such range is 0.05 eV wide. Within that stretch it comes nearest at 2.20 eV, where ε is −6.9 + 13i at 42° from c and 5.9 + 15i along b."]}, "run_times": {"this_property": ["r²SCAN single point with independent-particle optics (6 atoms, 600 k-points, 77 bands, k·p interpolation between the k-points): 95 s on 4 vCPUs (AMD EPYC)."]}}